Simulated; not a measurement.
{"formula": "K2TlAs", "space_group": "P2_1/m", "property": "refractive index and optical absorption", "method": {"name": "r²SCAN+rVV10 by independent particles, moved to HSE06's gap, without excitons, local fields, phonons or spin–orbit coupling", "program": "dft", "known_error": "In our tests on 54 crystals with direct gaps over 1.2 eV, it missed the refractive index measured below the gap by 3% on average, while Abbe numbers were about a quarter too high, and absorption near the edge was often only half the measured."}, "notes": ["If p, d or f levels of Tl form a band edge, spin–orbit coupling mixes them, which can brighten a weak or forbidden transition, though not one that parity forbids, and can shrink the spread between polarisations.", "Coordinates of k are in the reciprocal axes of the conventional cell.", "The remaining notes are on the crystal's structure and ground state.", "Without spin–orbit coupling, a narrow gap in r²SCAN+rVV10 of a compound of Sb, Te, Hg or Tl can be too wide as well as too narrow."], "values": {"refractive_index_at_long_wavelengths": 3.02, "electronic_permittivity": 9.12, "refractive_index_at_589_nm": 2.66, "refractive_index_at_589_nm_by_polarisation": {"at 40° from c": 2.49, "along b": 2.99, "at 20° from a": 2.72}, "birefringence_at_long_wavelengths": 0.854, "birefringence_at_589_nm": 0.499, "abbe_number": null, "onset_of_direct_absorption_at_1_per_μm_eV": 0.95, "onset_above_band_gap_eV": 0.06, "onset_of_direct_absorption_at_10_per_μm_eV": 1.62, "direct_absorption_at_589_nm_per_μm": 39, "efficiency_of_an_ideal_solar_cell_0.5_μm_thick_by_direct_absorption_percent": 28.3}, "structure": {"cell": {"a": 6.92, "b": 4.406, "c": 9.639, "beta": 109.54}, "sites": [["K", "2e", 0.1989, 0.25, 0.4179], ["K", "2e", 0.7465, 0.25, 0.9337], ["Tl", "2e", 0.6387, 0.25, 0.2758], ["As", "2e", 0.1499, 0.25, 0.7848]], "relaxed_in": "r²SCAN+rVV10", "starting_structure": "a calculated one from the Alexandria database"}, "ground_state": {"method": "r²SCAN+rVV10", "program": "dft", "energy_above_hull_meV_per_atom": 0, "magnetic_order": "none"}, "notes_on_the_results": {"notes": ["Every transition is moved up by 0.22 eV, which makes the least direct gap 0.94 eV, as in HSE06. The band gap in HSE06 is 0.90 eV, and without phonons nothing is absorbed between the two.", "The transition across r²SCAN+rVV10's least direct gap, at a point near k = (0.33, 0, −0.08), is weak: its Kane energy 2|p|²/m is 0.90 eV, as a mean over polarisations. The first transition at that point whose mean Kane energy is 1 eV or more lies 0.59 eV higher.", "Some polarisation reaches 1 per μm at 0.94 eV, and at 1.32 eV all of them do, a spread of 0.39 eV. The first polarisation lies at 16° from a and the last at 45° from c, 81° apart.", "Up to 8 eV, the mean ε₂, smoothed by 0.1 eV, has peaks of 12 at 2.0 eV, 9.6 at 3.0 eV and 3.3 at 7.5 eV.", "Light of 589 nm lies above the direct gap, so the index there is the real part of a complex one, which we haven't tested and which can change fast with the wavelength. The mean index doesn't rise from 656 nm to 486, where it is 4.10 and 2.91, so it has no Abbe number.", "Sunlight (AM1.5G) offers 52.1 mA/cm² above the band gap of 0.90 eV, of which a film 500 nm thick on a mirror, with no reflection at its front, absorbs 50.4. With only the radiative loss of a perfect absorber with that gap, a film's efficiency would be 28.3%.", "The onsets share the error of HSE06's gap. In our tests on 27 semiconductors to which it gave under 1 eV, HSE06 missed the measured gap by 0.2 eV on average."]}, "run_times": {"this_property": ["HSE06 single point with band energies (8 atoms, 48 k-points, bands at 6 k-points): 16 s on 16 vCPUs (AMD EPYC).", "r²SCAN+rVV10 single point with independent-particle optics (8 atoms, 120 k-points, 94 bands, k·p interpolation between the k-points): 63 s on 4 vCPUs (Intel Xeon).", "r²SCAN+rVV10 single point with independent-particle optics (8 atoms, 120 k-points, 1 k-point for the optics, 14 empty bands): 34 s on 4 vCPUs (Intel Xeon).", "Together these used 11 vCPU-minutes."]}}